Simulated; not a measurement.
{"material": "amorphous SiO₂/largely crystalline HfO₂ with an oxide layer of Y, at 3.6×10¹⁴ cations/cm²", "family": "thinner and thicker dipole layers between amorphous silica and largely crystalline hafnia", "design": {"dopant": "Y", "codopant": null, "share": 50, "cations": 4}, "added_cations_1e14_per_cm2": {"Y": 3.63}, "method": "Learned potentials made this structure. NEP89 quenched the two films, and PET-MAD relaxed them, and then, with every mass set to 25 u, melted the middle of the stack at 5000 K, held it at 3200 K for 4.5 ps, cooled it to 1400 K in 9 ps and then to 100 K, and relaxed it. r²SCAN at 500 eV (PAW, Γ point, dipole correction) then relaxed it for up to 12 steps, towards 0.12 eV/Å. Atoms tagged 0 stayed where the potentials put them, and those tagged 2 moved as one body. The undoped stacks' and crystalline oxides' values were calculated beforehand in the DFT code, with the same PAW files. A threshold shift is the vacuum step of a blank, which is the same stack with a layer of HfO₂, less this stack's. The blank's layer has as many cations as this one. What HSE06 adds to the blank is taken from a blank with eight. No cell was tested for whether bonds still join the silica to the hafnia.", "check_against_measurements": "At this dose the method failed its check. With La, Al and Y, mean shifts from the blank were 0.165 V off, where predicting no shift gives 0.166, though the three came out in the measured order. From the stack with no layer, which wasn't the check's zero, they were 0.05 V off. The measured values were interpolated or scaled from other doses, and the other elements and quantities are unchecked at this one. Measured with Y alone, in other stacks: −0.14 V for 0.1 nm of its oxide, and −0.22 V for 0.7 nm (Zheng et al., IEEE Transactions on Electron Devices, 2022).", "limits": "There is no silicon channel, gate metal or fixed charge, and the layer was put at the interface by hand. The potentials have no explicit long-range electrostatics. PET-MAD's energies favour large dipoles more than r²SCAN's do, so it probably exaggerates differences between layers. The slab's free faces can set its gap. The melt's height is fixed by an assumed volume for each oxide, which the added thickness mostly repeats.", "note": "This is one small glass. Its step scatters from glass to glass by 0.6 to 1.2 V, depending on the layer, so only the mean of many is a prediction. A state's shares are as the DFT code divides it among the atoms, and another division would give other shares.", "zero_of_the_shifts": "The blank only adds HfO₂ to HfO₂, which should shift nothing, yet its vacuum step lies 0.21 ± 0.05 V from that of the stack with no layer, for an unknown cause. So the zero of these shifts is unsure by about that much, and those from the blank were mostly more negative than the measured ones. This layer's mean shift is negative from the blank and positive from the stack with no layer, so the calculation doesn't show which way it moves a threshold.", "threshold_shift_of_all_cells_V": {"mean": -0.165, "standard_error": 0.071, "cells": 128, "mean_from_the_stack_with_no_layer": 0.048}, "r2SCAN": {"vacuum_step_hafnia_less_silica_eV": -2.11, "slab_gap_eV": 3.982, "highest_filled_state_shares": {"O": 0.95, "Si": 0.03, "Hf": 0.0, "Y": 0.02}, "lowest_empty_state_shares": {"O": 0.4, "Si": 0.0, "Hf": 0.6, "Y": 0.0}, "threshold_shift_V": 0.224, "largest_force_left_eV_per_angstrom": 0.116, "dopants": {"Y": {"effective_coordination_number": 4.72, "oxygen_bond_angstrom": 2.252, "share_of_its_oxygens_on_Si": 0.72, "share_of_its_oxygens_on_Hf": 0.39}}, "Si_O_Si_bridges": 40, "oxygens_on_one_Si": 16, "O_O_bonds": 0}, "structure_from_the_learned_potentials": {"cell_angstrom": [10.5, 10.5, 29.0], "elements": "O O Si O Si Si Si O O O O Si O O O O O O O Si O Si O Si O Si Si O O Si O Si O O O O O Si O O Si O Si Si O O Si O O O O Si Si O O O Si O Si O O O O O O O O Si O Si Si O Hf O O Hf O Hf O O Hf O Hf O O O O O Hf Hf O O Hf O O O O Hf O O Hf O O O O O O O Hf Hf O O O O Hf O Hf O Hf Hf O O Hf Hf Hf O O Hf O O Hf O Hf O O O O Hf O Hf O O O O Y O Y O Y Y O O O O", "tags": "0111000110110110100101010110110110111100010001011111101100011000100111012211111112222121122112112121121111221221212222211222112122222111221121211111111111", "positions_angstrom": [[1.367, 3.552, 9.501], [1.767, 3.23, 12.337], [6.738, 5.118, 10.053], [4.818, 3.262, 12.276], [2.68, 0.043, 7.706], [1.785, 3.06, 8.005], [7.221, 2.867, 6.39], [2.176, 2.625, 15.465], [8.748, 10.294, 11.381], [1.906, 1.447, 7.938], [6.473, 8.89, 11.711], [5.495, 7.6, 11.748], [5.672, 4.278, 9.093], [1.633, 7.727, 15.85], [5.326, 5.286, 15.482], [3.459, 10.0, 9.052], [1.107, 0.4, 16.255], [0.466, 3.497, 7.08], [2.461, 7.602, 9.032], [0.248, 2.385, 12.495], [6.526, 1.433, 5.989], [0.445, 6.583, 15.485], [8.234, 2.994, 7.742], [7.155, 10.182, 10.993], [9.153, 5.465, 7.012], [4.613, 6.409, 14.492], [4.856, 0.745, 14.448], [6.089, 9.77, 7.223], [6.13, 0.989, 11.145], [2.529, 1.199, 16.067], [8.081, 5.749, 9.33], [10.133, 9.308, 11.23], [0.64, 1.593, 11.105], [5.876, 3.805, 6.603], [10.485, 1.664, 13.9], [8.502, 5.775, 12.883], [5.991, 6.311, 10.893], [1.928, 2.577, 10.764], [10.291, 7.312, 8.325], [7.688, 7.738, 7.8], [4.943, 3.433, 7.914], [0.496, 9.694, 12.515], [8.811, 6.591, 8.133], [9.366, 3.856, 6.86], [3.839, 0.305, 6.558], [4.032, 8.13, 11.173], [5.399, 0.698, 6.955], [3.411, 1.912, 10.627], [7.44, 3.419, 13.67], [5.55, 7.164, 13.362], [10.168, 9.373, 18.007], [9.199, 7.227, 12.998], [8.197, 4.216, 12.5], [5.242, 8.067, 9.013], [7.354, 4.098, 11.136], [9.648, 3.527, 12.267], [3.756, 8.474, 9.584], [8.5, 3.417, 5.47], [6.584, 8.789, 8.39], [4.269, 0.848, 12.936], [10.494, 7.239, 14.045], [1.533, 9.385, 7.41], [3.312, 3.668, 7.703], [7.314, 9.8, 9.439], [6.042, 10.252, 14.722], [0.505, 9.265, 9.802], [5.182, 1.82, 8.145], [3.085, 7.815, 16.542], [5.15, 2.258, 15.054], [4.757, 1.789, 11.672], [1.046, 8.33, 8.588], [9.606, 7.752, 11.506], [8.462, 9.673, 21.995], [4.964, 0.609, 23.522], [6.782, 6.743, 17.458], [1.144, 0.214, 18.353], [1.354, 6.977, 19.401], [8.542, 5.49, 17.543], [10.103, 4.142, 17.759], [4.912, 9.433, 19.812], [10.381, 3.12, 19.425], [10.209, 5.541, 21.714], [1.457, 4.422, 21.999], [3.212, 0.285, 21.711], [3.21, 5.533, 21.704], [8.268, 1.951, 16.221], [10.212, 0.29, 21.703], [3.538, 0.219, 15.288], [6.793, 7.998, 19.234], [6.711, 7.009, 23.096], [1.459, 0.607, 23.524], [9.819, 6.801, 16.677], [4.969, 0.192, 18.317], [1.457, 3.05, 23.473], [0.835, 5.06, 15.274], [6.683, 4.069, 17.677], [4.956, 3.051, 23.477], [6.949, 3.28, 15.566], [3.209, 3.007, 21.517], [3.318, 6.584, 17.566], [6.562, 2.954, 19.426], [8.458, 5.861, 23.53], [3.218, 9.05, 17.653], [6.526, 9.371, 17.674], [8.41, 3.837, 19.827], [1.602, 9.463, 19.862], [10.21, 8.264, 21.517], [6.71, 8.262, 21.513], [5.019, 5.416, 17.853], [10.211, 7.011, 23.102], [4.961, 5.86, 23.519], [5.01, 6.887, 19.407], [10.212, 3.014, 21.516], [9.881, 1.38, 18.406], [3.211, 7.006, 23.092], [3.211, 8.259, 21.508], [10.212, 1.758, 23.097], [6.712, 0.29, 21.706], [6.712, 1.756, 23.101], [3.176, 3.005, 19.321], [8.323, 9.39, 19.797], [8.462, 0.608, 23.523], [1.46, 9.673, 21.995], [3.211, 1.756, 23.101], [10.169, 8.001, 19.438], [1.518, 1.786, 19.526], [8.46, 8.303, 23.469], [3.122, 7.824, 19.433], [4.96, 8.301, 23.466], [8.463, 3.049, 23.471], [4.96, 4.418, 21.998], [6.712, 5.537, 21.707], [8.461, 4.425, 22.001], [8.617, 9.773, 15.91], [3.119, 1.187, 17.645], [8.567, 6.794, 19.286], [1.463, 8.301, 23.468], [4.962, 9.672, 21.995], [3.727, 3.919, 17.686], [8.4, 0.217, 17.586], [1.463, 5.86, 23.525], [8.443, 4.648, 15.748], [6.706, 3.011, 21.52], [3.338, 5.775, 13.826], [3.458, 3.674, 13.918], [1.535, 4.221, 19.905], [10.305, 3.233, 15.7], [4.337, 7.747, 15.487], [10.3, 9.853, 14.478], [6.919, 8.489, 15.393], [6.764, 1.269, 18.322], [4.766, 1.71, 19.616], [5.03, 4.275, 19.822], [8.334, 8.342, 13.769]]}, "structure_after_r2SCAN": {"cell_angstrom": [10.5, 10.5, 29.0], "elements": "O O Si O Si Si Si O O O O Si O O O O O O O Si O Si O Si O Si Si O O Si O Si O O O O O Si O O Si O Si Si O O Si O O O O Si Si O O O Si O Si O O O O O O O O Si O Si Si O Hf O O Hf O Hf O O Hf O Hf O O O O O Hf Hf O O Hf O O O O Hf O O Hf O O O O O O O Hf Hf O O O O Hf O Hf O Hf Hf O O Hf Hf Hf O O Hf O O Hf O Hf O O O O Hf O Hf O O O O Y O Y O Y Y O O O O", "tags": "0111000110110110100101010110110110111100010001011111101100011000100111012211111112222121122112112121121111221221212222211222112122222111221121211111111111", "positions_angstrom": [[1.367, 3.552, 9.501], [1.783, 3.188, 12.276], [6.742, 5.109, 10.034], [4.838, 3.306, 12.22], [2.68, 0.043, 7.706], [1.785, 3.06, 8.005], [7.221, 2.867, 6.39], [2.178, 2.619, 15.235], [8.76, 10.291, 11.376], [1.906, 1.447, 7.938], [6.441, 8.94, 11.663], [5.506, 7.628, 11.681], [5.672, 4.278, 9.093], [1.461, 7.809, 15.704], [5.023, 5.451, 15.341], [3.459, 10.0, 9.052], [1.09, 0.419, 16.063], [0.466, 3.497, 7.08], [2.461, 7.602, 9.032], [0.272, 2.332, 12.378], [6.526, 1.433, 5.989], [0.368, 6.557, 15.404], [8.234, 2.994, 7.742], [7.166, 10.221, 10.975], [9.153, 5.465, 7.012], [4.411, 6.557, 14.288], [4.871, 0.783, 14.331], [6.089, 9.77, 7.223], [6.175, 1.046, 11.112], [2.514, 1.212, 15.878], [8.081, 5.749, 9.33], [10.111, 9.266, 11.2], [0.706, 1.53, 11.013], [5.876, 3.805, 6.603], [10.464, 1.605, 13.764], [8.446, 5.691, 12.792], [6.016, 6.312, 10.88], [1.969, 2.558, 10.712], [10.291, 7.312, 8.325], [7.688, 7.738, 7.8], [4.943, 3.433, 7.914], [0.491, 9.598, 12.487], [8.811, 6.591, 8.133], [9.366, 3.856, 6.86], [3.839, 0.305, 6.558], [4.02, 8.128, 11.162], [5.399, 0.698, 6.955], [3.466, 1.951, 10.54], [7.536, 3.234, 13.546], [5.533, 7.224, 13.294], [10.191, 9.284, 17.776], [9.11, 7.162, 12.892], [8.223, 4.124, 12.398], [5.242, 8.067, 9.013], [7.351, 4.027, 11.057], [9.703, 3.505, 12.137], [3.756, 8.474, 9.584], [8.5, 3.417, 5.47], [6.584, 8.789, 8.39], [4.267, 0.879, 12.833], [10.356, 7.163, 13.977], [1.533, 9.385, 7.41], [3.312, 3.668, 7.703], [7.314, 9.8, 9.439], [6.09, 10.328, 14.597], [0.505, 9.265, 9.802], [5.182, 1.82, 8.145], [2.937, 7.918, 16.33], [5.156, 2.287, 14.96], [4.788, 1.84, 11.6], [1.046, 8.33, 8.588], [9.55, 7.713, 11.418], [8.399, 9.641, 21.738], [4.901, 0.576, 23.266], [6.754, 6.661, 17.254], [1.124, 0.154, 18.149], [1.328, 6.903, 19.188], [8.47, 5.334, 17.445], [10.09, 4.011, 17.536], [4.82, 9.411, 19.573], [10.334, 3.015, 19.197], [10.147, 5.509, 21.457], [1.395, 4.39, 21.742], [3.149, 0.253, 21.454], [3.148, 5.5, 21.448], [8.439, 1.796, 16.05], [10.149, 0.258, 21.446], [3.576, 0.226, 15.181], [6.71, 7.914, 18.991], [6.649, 6.976, 22.839], [1.397, 0.575, 23.267], [9.8, 6.675, 16.661], [4.903, 0.169, 18.075], [1.394, 3.017, 23.216], [0.89, 5.077, 15.177], [6.57, 3.98, 17.395], [4.894, 3.018, 23.22], [7.077, 3.028, 15.442], [3.147, 2.974, 21.26], [3.253, 6.67, 17.301], [6.472, 2.912, 19.165], [8.396, 5.829, 23.273], [3.054, 9.126, 17.462], [6.39, 9.294, 17.459], [8.337, 3.862, 19.512], [1.54, 9.399, 19.65], [10.148, 8.232, 21.26], [6.648, 8.23, 21.256], [4.904, 5.408, 17.524], [10.149, 6.979, 22.845], [4.898, 5.827, 23.262], [4.929, 6.846, 19.149], [10.149, 2.982, 21.259], [9.819, 1.236, 18.324], [3.149, 6.974, 22.835], [3.148, 8.226, 21.251], [10.15, 1.725, 22.84], [6.65, 0.257, 21.449], [6.649, 1.723, 22.844], [3.115, 2.985, 19.073], [8.237, 9.384, 19.478], [8.4, 0.575, 23.266], [1.398, 9.64, 21.738], [3.149, 1.723, 22.844], [10.142, 7.892, 19.167], [1.49, 1.727, 19.322], [8.398, 8.27, 23.212], [3.067, 7.808, 19.199], [4.898, 8.268, 23.21], [8.4, 3.017, 23.214], [4.898, 4.386, 21.741], [6.649, 5.505, 21.45], [8.399, 4.392, 21.744], [8.552, 9.591, 15.833], [3.079, 1.243, 17.451], [8.487, 6.746, 19.127], [1.4, 8.269, 23.211], [4.9, 9.64, 21.738], [3.587, 3.953, 17.443], [8.361, 0.044, 17.504], [1.4, 5.828, 23.268], [8.407, 4.549, 15.615], [6.643, 2.978, 21.263], [3.23, 5.893, 13.502], [3.482, 3.802, 13.827], [1.467, 4.163, 19.66], [10.36, 3.222, 15.488], [4.119, 7.924, 15.214], [10.233, 9.83, 14.403], [6.814, 8.443, 15.215], [6.713, 1.231, 18.039], [4.731, 1.681, 19.377], [4.966, 4.228, 19.57], [8.222, 8.278, 13.619]]}, "run_times": ["melt and quench of 2 cells with the learned potential PET-MAD, 64 runs (154 atoms): 2,004 to 4,438 s each on 4 vCPUs (AMD EPYC, Intel Xeon).", "r²SCAN relaxation, 128 runs (154 atoms): 98 to 738 s each on 16 vCPUs (AMD EPYC, Intel Xeon).", "HSE06 single point, 4 runs (154 atoms): 364 to 607 s each on 16 vCPUs (AMD EPYC)."]}